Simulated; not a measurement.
{"formula": "KNiAsO4", "space_group": "R-3", "property": "refractive index and optical absorption", "method": {"name": "r²SCAN+U by independent particles, moved to HSE06's gap, without excitons, local fields, phonons or spin–orbit coupling", "program": "dft", "known_error": "We have no test on magnets, and in our tests on 54 other crystals with direct gaps over 1.2 eV, it missed the refractive index measured below the gap by 3% on average."}, "notes": ["In a magnet one shift for all transitions is crude, and those within an ion's own shell, which colour many such crystals, are missing.", "The onsets share the error of HSE06's gap. In our tests on 44 magnetic insulators of 3d metals, HSE06 missed the measured gap, mostly an edge of absorption, by 0.7 eV on average, and was usually too wide.", "The remaining notes are on the crystal's structure and ground state.", "In our tests on oxides of divalent Mn or Ni, the gap in r²SCAN with a U was mostly too narrow, by up to 1.8 eV.", "r²SCAN+U can choose the wrong magnetic order, or give one to a crystal that really has none."], "caution": "Some of these results are doubtful; see the notes after them.", "structure": {"cell": {"a": 4.993, "c": 28.644}, "sites": [["K", "6c", 0, 0, 0.2112], ["Ni", "6c", 0, 0, 0.3347], ["As", "6c", 0, 0, 0.0606], ["O", "6c", 0, 0, 0.1189], ["O", "18f", 0.0052, 0.3441, 0.6249]], "relaxed_in": "r²SCAN+U (U = 2.4 eV on Ni)", "starting_structure": "a calculated one from the Materials Project"}, "values": {"refractive_index_at_long_wavelengths": 1.7, "electronic_permittivity": 2.89, "refractive_index_at_589_nm": 1.73, "refractive_index_at_589_nm_by_polarisation": {"across c": 1.73, "along c": 1.71}, "birefringence_at_long_wavelengths": 0.014, "birefringence_at_589_nm": 0.016, "abbe_number": 42, "onset_of_direct_absorption_at_1_per_μm_eV": 5.36, "onset_above_band_gap_eV": 0.55, "onset_of_direct_absorption_at_10_per_μm_eV": 5.61, "direct_absorption_at_589_nm_per_μm": 0, "efficiency_of_an_ideal_solar_cell_0.5_μm_thick_by_direct_absorption_percent": 0.0}, "ground_state": {"method": "r²SCAN+U", "program": "dft", "energy_above_hull_meV_per_atom": 0, "magnetic_order": "antiferromagnetic"}, "notes_on_the_results": {"notes": ["Every transition is moved up by 1.05 eV, which makes the least direct gap 4.82 eV, as in HSE06. That is also its band gap.", "The transition across r²SCAN+U's least direct gap is forbidden or nearly so: its Kane energy 2|p|²/m is under 0.01 eV. The first transition at that point whose mean Kane energy is 1 eV or more lies 1.28 eV higher.", "Direct absorption that is under 1 per μm, but can still matter in a thick piece, begins at the least direct gap of 4.82 eV.", "Some polarisation reaches 1 per μm at 5.33 eV, and at 5.58 eV all of them do, a spread of 0.25 eV. By axis, it is first reached at 5.35 eV across c and 5.55 eV along c.", "Up to 12 eV, the mean ε₂, smoothed, has peaks of 2.3 at 6.7 eV, 2.0 at 8.1 eV and 2.5 at 10.5 eV.", "The order of its spins splits polarisations that the given structure makes alike, so the spread of the onsets is unsure, and the birefringence may owe something to that order."]}, "run_times": {"this_property": ["HSE06 single point with band energies (28 atoms, 18 k-points, bands at 7 k-points, spin-polarised): 93 s on 16 vCPUs (AMD EPYC).", "r²SCAN+U single point with independent-particle optics, 2 runs (28 atoms, 128 k-points, spin-polarised): 95 s (1 k-point for the optics, 70 empty bands) and 94 min (107 empty bands) on 16 vCPUs (AMD EPYC).", "Together these used 26 vCPU-hours."]}}